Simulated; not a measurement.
{"formula": "TlAgI2", "space_group": "I4/mcm", "property": "electric field gradients and quadrupole couplings", "method": {"name": "r²SCAN+rVV10", "program": "dft", "known_error": "In our tests on 74 crystals, 83 quadrupole couplings of various elements lay typically 10% from the measured ones, and within 25% four times in five, though small ones can be far off."}, "notes": ["The gradients are for atoms at rest. Vzz is the tensor's principal value of largest size. A coupling is the size of eQVzz/h, for the isotope's tabulated quadrupole moment Q (Stone, IAEA, INDC(NDS)-0833, 2021).", "Spin–orbit coupling is left out, which can move the gradients at and beside Tl and I. In our tests it moved some heavy elements' by next to nothing, and Bi's in Bi₂Se₃ by over half.", "We haven't compared a gradient at Tl with measurement, so the known error doesn't cover it.", "The remaining notes are on the crystal's structure and ground state.", "r²SCAN+rVV10 puts Cu's and Ag's filled d levels too high, so such a compound's gap is typically 1 to 2 eV too narrow, and can close.", "With spin–orbit coupling a gap in r²SCAN+rVV10 is usually too narrow, so it needn't be nearer the real one than the gap without."], "caution": "The crystal's structure or ground state is in some doubt; see the notes after the results.", "values": {"sites": {"Tl": {"Vzz_1e21_V_per_m2": 2.05, "asymmetry": 0.0}, "Ag": {"Vzz_1e21_V_per_m2": -3.1, "asymmetry": 0.0}, "I": {"Vzz_1e21_V_per_m2": 9.4, "asymmetry": 0.44, "Vzz_axis": "along c", "isotope": "127I", "quadrupole_coupling_size_MHz": 156, "highest_NQR_line_MHz": 45.3}}}, "structure": {"cell": {"a": 8.285, "c": 7.673}, "sites": [["Tl", "4a", 0, 0, 0.25], ["Ag", "4b", 0, 0.5, 0.25], ["I", "8h", 0.1821, 0.6821, 0]], "relaxed_in": "r²SCAN+rVV10", "starting_structure": "a measured one from the Crystallography Open Database"}, "ground_state": {"method": "r²SCAN+rVV10", "program": "dft", "energy_above_hull_meV_per_atom": 0, "magnetic_order": "none"}, "notes_on_the_results": {"notes": ["By Löwdin's projections, I's p orbital along the axis of Vzz holds 1.75 electrons, and the two across it 1.79 each on average. These counts move charge from anions to cations, so they compare only between sites with like neighbours, and to about 0.03 electron. In our tests an imbalance of under 0.2 electron followed the gradient poorly.", "The remaining notes are on the crystal's structure and ground state.", "Learned potentials relaxed some other structures of this formula and put them higher, and DFT didn't calculate them, so one may still be lower."]}, "run_times": {"this_property": ["r²SCAN+rVV10 single point with electric field gradients (8 atoms, 192 k-points): 22 s on 4 vCPUs (AMD EPYC).", "r²SCAN+rVV10 single point (8 atoms, 192 k-points): 20 s on 4 vCPUs (AMD EPYC).", "Together these used 2.8 vCPU-minutes."]}}